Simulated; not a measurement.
{"formula": "GdMo4C4", "space_group": "I4/m", "property": "electric field gradients and quadrupole couplings", "method": {"name": "r²SCAN", "program": "dft", "known_error": "In our tests on 74 crystals, none a known magnet or with a U, 83 quadrupole couplings lay typically 10% from the measured ones, but small ones can be far off, and in four salts with nearly degenerate d orbitals Fe's Mössbauer splittings were mostly 1.6 to 3 times too large."}, "notes": ["The gradients are for atoms at rest. Vzz is the tensor's principal value of largest size. A coupling is the size of eQVzz/h, for the isotope's tabulated quadrupole moment Q (Stone, IAEA, INDC(NDS)-0833, 2021).", "Spin–orbit coupling is left out, which can move the gradients at and beside Gd. In our tests it moved some heavy elements' by next to nothing, and Bi's in Bi₂Se₃ by over half.", "The gradient at Gd is less sure than the known error says: in our tests on three metals, Gd's was 0.4 to 1.6 times the measured one.", "The gradients are those of the magnetic state, whose order, uneven filling of the orbitals or slight distortion can give a site a gradient or an asymmetry that the structure's symmetry forbids. Where it makes a site's atoms differ, the largest is given. An NQR line leaves out the hyperfine field of that order, which would split it.", "The remaining notes are on the crystal's structure and ground state.", "r²SCAN can choose the wrong magnetic order in a metal."], "caution": "Some of these results are doubtful; see the notes after them.", "structure": {"cell": {"a": 8.399, "c": 3.251}, "sites": [["Gd", "2a", 0, 0, 0], ["Mo", "8h", 0.1809, 0.37, 0], ["C", "8h", 0.2668, 0.5989, 0]], "relaxed_in": "r²SCAN", "starting_structure": "a guess, made by putting other elements into another crystal's structure, and relaxing or resizing it with learned potentials"}, "values": {"sites": {"Gd": {"Vzz_1e21_V_per_m2": 5.97, "asymmetry": 0.01, "Vzz_axis": "along c", "isotope": "155Gd", "quadrupole_coupling_size_MHz": 183, "highest_NQR_line_MHz": 91.7}, "Mo": {"Vzz_1e21_V_per_m2": -6.58, "asymmetry": 0.64, "isotope": "95Mo", "quadrupole_coupling_size_MHz": 3.5, "highest_NQR_line_MHz": 0.982}, "C": {"Vzz_1e21_V_per_m2": -1.1, "asymmetry": 0.73}}}, "ground_state": {"method": "r²SCAN", "program": "dft", "energy_above_hull_meV_per_atom": 0, "magnetic_order": "antiferromagnetic", "kind_of_order_is_decided_in_this_method": false}, "notes_on_the_results": {"notes": ["At Mo and C, a coarser mesh of k-points may change the gradient by up to a quarter, or by 0.04 × 10²¹ V/m² where it is small.", "The remaining notes are on the crystal's structure and ground state.", "The magnetic order is undecided, since the lowest states are too close to rank with confidence."]}, "run_times": {"this_property": ["r²SCAN single point with electric field gradients, 2 runs (18 atoms, spin-polarised): 2.2 min (450 k-points) and 2.7 min (882 k-points) on 16 vCPUs (Intel Xeon)."]}}